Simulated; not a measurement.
{"formula": "MgPdPtZn", "space_group": "F-43m", "property": "Bader charges", "method": {"name": "r²SCAN, with Bader's analysis of the density", "program": "our DFT code", "known_error": "In our tests on over 100 crystals, our DFT code's and VASP's mean charges of an element differed by 0.01 e in the median, and by about 0.3 e at most, in perchlorates, where our DFT code's match a calculation with all the electrons."}, "notes": ["A Bader charge is not an oxidation state: in a salt it's usually smaller, and in an alloy it also counts how the atoms share the space.", "Our own script averages the atoms' charges, and gives any maximum of the density on a bond between two like atoms of a non-metal or metalloid to those atoms.", "Electrons between the atoms, as in an electride, count as an atom's unless the density has a maximum there.", "The values leave out spin–orbit coupling."], "structure": {"cell": {"a": 6.169}, "sites": [["Mg", "4a", 0, 0, 0], ["Pd", "4c", 0.25, 0.25, 0.25], ["Pt", "4d", 0.75, 0.75, 0.75], ["Zn", "4b", 0.5, 0.5, 0.5]], "relaxed_in": "r²SCAN", "starting_structure": "a calculated one from the Alexandria database"}, "values": {"mean_charges_e": {"Mg": 1.62, "Pd": -0.71, "Pt": -1.39, "Zn": 0.48}, "mean_basin_volumes_Å3": {"Mg": 5.0, "Pd": 18.9, "Pt": 23.2, "Zn": 11.5}}, "ground_state": {"method": "r²SCAN", "program": "our DFT code", "energy_above_hull_meV_per_atom": 34, "magnetic_order": "none"}, "run_times": {"this_property": ["Our DFT code, r²SCAN single point with Bader charges (4 atoms, 15×15×15 k-mesh): 22 s on 4 vCPUs (Intel Xeon)."]}}